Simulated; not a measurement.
{"formula": "Ir5ZnAl4", "space_group": "P4/mmm", "property": "orbital make-up of the electronic states", "method": {"name": "r²SCAN, with Löwdin's projections of the states", "program": "our DFT code", "known_error": "In our tests on 61 crystals, our DFT code and VASP agreed within 0.05 eV on a centre and 1 point on a share nine times in ten, but another choice of orbitals often changes a share by 10 to 60% of itself, and typically moves a centre by 0.1 eV, or by 0.3 for an early metal's d and 0.7 for a metal's p."}, "notes": ["Our DFT code projects the states on free atoms' orbitals, made orthogonal by Löwdin's method, and our own script averages over energy, so counts and shares are approximate.", "A shell's centre is the mean energy of the middle 80% of its filled states, over all its element's atoms, and its marks are the means around their 10% and 90% points. Its count includes its share of the bonds, so a formally empty shell has one too.", "In our tests against measurement (in arXiv:1505.05245 and arXiv:2007.11150), r²SCAN put the d states of Zn and Cd 1.6 to 3.2 eV too high.", "Energies are from the Fermi level, and states are counted down to −12 eV, or −17 for Zn 3d and Al 3p. A shell may have gaps between its marks, so its centre is a mean and needn't be a level. Weight in a distant band can pull a mark far out, and the centre too.", "Densities of states are of both spins, and are converged to about 5%, except beside narrow peaks and in dips. Those at the Fermi level are averaged over about 0.1 eV, so beside a steep edge they take in its tail.", "The rest of the states lies in shells that aren't named, such as most elements' outer s, or in no orbital, as between the atoms. Most metals' empty p shells aren't projected on, so their neighbours' counts and shares take in part of that weight.", "These states are calculated without spin–orbit coupling, which would split Ir 5d."], "structure": {"cell": {"a": 2.991, "c": 14.986}, "sites": [["Ir", "1a", 0, 0, 0], ["Ir", "2g", 0, 0, 0.1988], ["Ir", "2g", 0, 0, 0.3966], ["Zn", "1d", 0.5, 0.5, 0.5], ["Al", "2h", 0.5, 0.5, 0.1008], ["Al", "2h", 0.5, 0.5, 0.3029]], "relaxed_in": "r²SCAN", "starting_structure": "a calculated one from the Alexandria database"}, "values": {"filled_shells": {"Ir 5d": {"electrons_per_atom": 8.2, "centre_eV": -3.58, "lower_mark_eV": -6.5, "upper_mark_eV": -1.5}, "Zn 3d": {"electrons_per_atom": 10.0, "centre_eV": -7.26, "lower_mark_eV": -7.7, "upper_mark_eV": -5.9}, "Al 3p": {"electrons_per_atom": 2.2, "centre_eV": -5.3, "lower_mark_eV": -9.1, "upper_mark_eV": -1.9}}, "states_at_the_fermi_level_per_eV_per_atom": 0.13, "mean_states_per_eV_per_atom_in_ranges_from_the_fermi_level": {"−1.5 to 0 eV": 0.33, "−0.3 to 0 eV": 0.14, "0 to 0.3 eV": 0.12, "0 to 1.5 eV": 0.33}, "shares_at_the_fermi_level_percent": {"Ir 5d": 63, "Al 3p": 17, "Zn 3d": 1, "the rest": 19}, "states_at_the_fermi_level_per_eV_per_atom_of_its_element": {"Ir 5d": 0.16, "Zn 3d": 0.013, "Al 3p": 0.053}}, "ground_state": {"method": "r²SCAN", "program": "our DFT code", "energy_above_hull_meV_per_atom": 6, "magnetic_order": "none"}, "notes_on_the_results": {"notes": ["Within 1.5 eV of the Fermi level the density of states, per eV and atom and averaged over about 0.1 eV, is highest (0.75) at the lower end of that range. Within 1.5 eV of the Fermi level it is lowest (0.11) at +0.20 eV."]}, "run_times": {"this_property": ["Our DFT code, r²SCAN single point with density of states (10 atoms, 432 k-points, 2,420-point k-mesh for the density of states): 14 s on 16 vCPUs (AMD EPYC)."]}}